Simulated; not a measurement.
{"material": "amorphous Zn₀.₈Ti₀.₂O₁.₂ on GaN", "family": "amorphous insulators on GaN and silicon carbide", "design": {"channel": "GaN", "host": "Zn", "guest": "Ti", "share": 0.2, "nitrogen": 0}, "what": "one cell of amorphous Zn₀.₈Ti₀.₂O₁.₂", "formula": "Ti12Zn48O72", "method": "Quenched from the melt with the learned potential PET-MAD, which also gave the vibrations, and relaxed with its cell in r²SCAN (our DFT code). The gap with vibrations is from one snapshot, so its difference from the gap at rest is noisy. A gap is at Γ. It passes over one filled level for every 20 anions, and up to as many empty ones that are spread over fewer than ten atoms. The optical permittivity is from r²SCAN in VASP.", "check_against_measurements": {"summary": "Barriers for holes were compared with 18 photoemission values from three groups, mostly of simple oxides on GaN. A change of insulator within one group's values was 0.63 eV off, against 1.03 eV for predicting no change, but among the metal oxides alone it was hardly better than predicting no change. Barriers for electrons failed the same check (1.6 eV off, no better than no change), and oxynitrides, the interface's own dipole and the other properties are unchecked.", "properties": {"barrier for holes": {"bar": "missed, with an error in a change of 0.63 eV, where 0.5 was allowed and predicting no change gives 1.03", "least_change_taken_as_resolved": "0.65 eV"}}, "failed": {"barrier for electrons": "an error in a change of 1.63 eV, against a bar of 0.50 and 1.60 for predicting no change"}}, "known_limit": "Against 12 measured cases on GaN and SiC, ten of this method's conduction edges were within about 0.8 eV, as often high as low. MgO's was about 3 eV too low, and that of an oxide of Al and Ti 1.5 eV too high. So a change in the barrier for electrons between insulators was no better than predicting none.", "caveats": ["By our own rule, a cell is partly crystallised if its cations' strongest Bragg peak is over half a perfect crystal's. Glassy ones have 0.15 to 0.4 of it, and some lie between.", "The hybrid's gaps of these glasses can miss those of real films by about 2 eV either way. Silica's is 9.9 eV against a measured 8.9 (Afanas'ev and Stesmans, 2000), and MgO's barriers on GaN are 2.3 eV for holes and 0.1 for electrons, against a measured 1.2 and 2.8 (Supardan and colleagues, 2019)."], "quench_ps": 15.9, "partly_crystallised": false, "density_g_cm3": 4.972, "optical_permittivity_zz": 4.3, "gap_ev": {"r2scan": 2.299, "hse06": 3.54, "dielectric_dependent_pbe0": 4.101, "dielectric_dependent_pbe0_with_vibrations": 3.825}, "cations": {"Ti": {"anions_around": 5.417, "median_bond_angstrom": 1.916}, "Zn": {"anions_around": 4.0, "median_bond_angstrom": 1.975}}, "largest_force_left_ev_angstrom": 0.015, "structure_from_learned_potential": {"lattice_angstrom": [[11.817, 0.0, 0.0], [0.0, 11.817, 0.0], [0.0, 0.0, 11.817]], "sites_fractional": [["Zn", 0.2946, 0.6732, 0.8211], ["Zn", 0.3544, 0.2173, 0.8308], ["O", 0.4352, 0.0615, 0.1708], ["O", 0.4752, 0.5191, 0.3539], ["O", 0.0006, 0.5662, 0.1649], ["O", 0.58, 0.092, 0.5885], ["Zn", 0.2688, 0.4345, 0.8992], ["Zn", 0.3103, 0.1335, 0.5508], ["Zn", 0.1497, 0.5372, 0.6735], ["O", 0.2334, 0.4402, 0.0716], ["O", 0.7341, 0.4182, 0.2295], ["Ti", 0.7224, 0.7893, 0.257], ["O", 0.7779, 0.8075, 0.883], ["Zn", 0.8933, 0.8432, 0.9958], ["O", 0.6216, 0.6268, 0.8424], ["O", 0.2282, 0.8157, 0.5813], ["Zn", 0.2295, 0.5913, 0.431], ["O", 0.9841, 0.4314, 0.9297], ["Zn", 0.7799, 0.0978, 0.3632], ["O", 0.0444, 0.9375, 0.7132], ["O", 0.0967, 0.2136, 0.3606], ["O", 0.3955, 0.245, 0.0323], ["O", 0.8066, 0.932, 0.2631], ["Zn", 0.9157, 0.5676, 0.6457], ["O", 0.2848, 0.5369, 0.579], ["O", 0.2231, 0.8212, 0.8205], ["O", 0.5571, 0.7397, 0.0223], ["Zn", 0.0457, 0.2596, 0.9446], ["Zn", 0.5239, 0.1209, 0.0267], ["O", 0.0345, 0.6713, 0.6963], ["Zn", 0.359, 0.387, 0.6144], ["Zn", 0.4252, 0.1942, 0.2627], ["Ti", 0.3075, 0.8814, 0.4546], ["O", 0.6415, 0.243, 0.028], ["O", 0.6965, 0.4563, 0.4854], ["Ti", 0.5575, 0.1992, 0.4482], ["Zn", 0.3894, 0.6823, 0.5731], ["Zn", 0.5759, 0.435, 0.2574], ["Zn", 0.4511, 0.6904, 0.3078], ["Zn", 0.981, 0.0864, 0.7368], ["O", 0.0725, 0.2765, 0.108], ["O", 0.5042, 0.1484, 0.8555], ["Zn", 0.739, 0.4947, 0.8837], ["Ti", 0.6935, 0.7225, 0.5317], ["O", 0.2147, 0.0921, 0.1121], ["Zn", 0.5542, 0.7639, 0.7602], ["Ti", 0.9466, 0.9061, 0.3352], ["Zn", 0.4482, 0.6282, 0.0576], ["O", 0.7651, 0.5709, 0.0215], ["Zn", 0.6999, 0.4054, 0.6489], ["O", 0.8149, 0.4832, 0.7441], ["Zn", 0.057, 0.441, 0.0805], ["O", 0.473, 0.4653, 0.1299], ["O", 0.3068, 0.3003, 0.2294], ["Ti", 0.2484, 0.2453, 0.0805], ["O", 0.3341, 0.7177, 0.4198], ["O", 0.7773, 0.6523, 0.3003], ["O", 0.7697, 0.7788, 0.1054], ["O", 0.5476, 0.4867, 0.6587], ["O", 0.2075, 0.0155, 0.48], ["O", 0.5537, 0.6537, 0.5108], ["Zn", 0.5348, 0.8997, 0.9826], ["O", 0.5713, 0.267, 0.2937], ["Ti", 0.0714, 0.091, 0.4439], ["Zn", 0.9115, 0.9347, 0.589], ["Zn", 0.0564, 0.7275, 0.1297], ["Zn", 0.091, 0.3022, 0.5916], ["Ti", 0.5023, 0.5207, 0.8049], ["O", 0.3417, 0.6335, 0.1839], ["O", 0.0158, 0.7336, 0.9571], ["Zn", 0.5609, 0.9692, 0.2326], ["Zn", 0.7086, 0.2636, 0.1738], ["O", 0.3765, 0.3803, 0.7782], ["O", 0.5606, 0.9179, 0.8192], ["O", 0.9315, 0.9916, 0.0407], ["O", 0.2465, 0.2907, 0.537], ["O", 0.2129, 0.2661, 0.9198], ["Zn", 0.0419, 0.5045, 0.3195], ["Zn", 0.0661, 0.0066, 0.1256], ["O", 0.4381, 0.9033, 0.5199], ["O", 0.966, 0.8306, 0.48], ["O", 0.3233, 0.0761, 0.7061], ["Zn", 0.9769, 0.2498, 0.2431], ["Zn", 0.827, 0.5445, 0.175], ["Ti", 0.5502, 0.4892, 0.4933], ["Zn", 0.0854, 0.7446, 0.5546], ["O", 0.5909, 0.4122, 0.8826], ["O", 0.0583, 0.9993, 0.2921], ["O", 0.3772, 0.8944, 0.0362], ["Zn", 0.9153, 0.6762, 0.399], ["Zn", 0.2172, 0.944, 0.6932], ["O", 0.9582, 0.2113, 0.8263], ["O", 0.4958, 0.3357, 0.5137], ["Ti", 0.6999, 0.7067, 0.9766], ["O", 0.7056, 0.8358, 0.4307], ["Zn", 0.0282, 0.5818, 0.8976], ["O", 0.8191, 0.0208, 0.6888], ["O", 0.6333, 0.9973, 0.0798], ["Zn", 0.4918, 0.0425, 0.7256], ["Zn", 0.2268, 0.3146, 0.3748], ["O", 0.394, 0.5642, 0.9182], ["O", 0.6749, 0.8071, 0.6552], ["O", 0.8327, 0.1657, 0.2166], ["Zn", 0.6376, 0.2459, 0.8531], ["O", 0.1615, 0.8646, 0.1104], ["Zn", 0.7926, 0.031, 0.1162], ["O", 0.0239, 0.4286, 0.6549], ["Zn", 0.7262, 0.9178, 0.773], ["Zn", 0.2323, 0.8514, 0.9704], ["O", 0.7319, 0.2254, 0.467], ["O", 0.427, 0.6717, 0.7281], ["Zn", 0.5902, 0.9507, 0.4886], ["Zn", 0.0531, 0.7988, 0.8023], ["O", 0.0636, 0.6116, 0.4468], ["O", 0.9148, 0.0386, 0.4468], ["O", 0.212, 0.4749, 0.3167], ["O", 0.8265, 0.6454, 0.5385], ["O", 0.0463, 0.1497, 0.5893], ["O", 0.5668, 0.7983, 0.2543], ["O", 0.3204, 0.9052, 0.296], ["O", 0.9804, 0.7753, 0.2646], ["Zn", 0.7376, 0.1484, 0.6196], ["Zn", 0.7922, 0.365, 0.3871], ["O", 0.4139, 0.1456, 0.4238], ["Zn", 0.9173, 0.3575, 0.777], ["Ti", 0.3078, 0.9634, 0.1581], ["O", 0.7337, 0.269, 0.728], ["O", 0.1799, 0.5567, 0.8353], ["Ti", 0.3198, 0.4799, 0.1932], ["O", 0.9419, 0.3824, 0.3343], ["Zn", 0.5197, 0.357, 0.0225], ["O", 0.6176, 0.0532, 0.3611]]}, "structure_after_r2scan": {"lattice_angstrom": [[11.417, -0.175, 0.085], [-0.175, 12.069, 0.407], [0.085, 0.407, 11.808]], "sites_fractional": [["Zn", 0.2877, 0.6684, 0.808], ["Zn", 0.3629, 0.2386, 0.857], ["O", 0.4383, 0.0638, 0.1747], ["O", 0.489, 0.5215, 0.3508], ["O", 0.0011, 0.5636, 0.1818], ["O", 0.5677, 0.1051, 0.5956], ["Zn", 0.2749, 0.4385, 0.9031], ["Zn", 0.2884, 0.1331, 0.5593], ["Zn", 0.1586, 0.4933, 0.673], ["O", 0.2315, 0.4562, 0.0726], ["O", 0.7535, 0.4105, 0.234], ["Ti", 0.7316, 0.7828, 0.2406], ["O", 0.7949, 0.8137, 0.8666], ["Zn", 0.901, 0.854, 0.9899], ["O", 0.632, 0.6446, 0.8245], ["O", 0.222, 0.7967, 0.5874], ["Zn", 0.2251, 0.5865, 0.431], ["O", 0.9609, 0.4417, 0.9473], ["Zn", 0.7705, 0.0971, 0.3614], ["O", 0.0441, 0.9403, 0.7231], ["O", 0.1143, 0.195, 0.3498], ["O", 0.3951, 0.2556, 0.03], ["O", 0.8009, 0.9349, 0.2434], ["Zn", 0.9212, 0.5571, 0.6435], ["O", 0.2913, 0.529, 0.5749], ["O", 0.2225, 0.8099, 0.8288], ["O", 0.5616, 0.7427, 0.0068], ["Zn", 0.0307, 0.2799, 0.9481], ["Zn", 0.5252, 0.1256, 0.0316], ["O", 0.0108, 0.6703, 0.7208], ["Zn", 0.3583, 0.3777, 0.6143], ["Zn", 0.4268, 0.1897, 0.2612], ["Ti", 0.2978, 0.8723, 0.4573], ["O", 0.648, 0.2508, 0.0287], ["O", 0.7095, 0.4567, 0.485], ["Ti", 0.5491, 0.2091, 0.4576], ["Zn", 0.3924, 0.6775, 0.5651], ["Zn", 0.587, 0.4359, 0.2571], ["Zn", 0.4516, 0.6919, 0.3015], ["Zn", 0.9917, 0.0914, 0.7391], ["O", 0.0684, 0.2886, 0.114], ["O", 0.5044, 0.153, 0.8612], ["Zn", 0.7851, 0.4721, 0.9082], ["Ti", 0.6995, 0.736, 0.5281], ["O", 0.2105, 0.0964, 0.1167], ["Zn", 0.5454, 0.7825, 0.7501], ["Ti", 0.9245, 0.8968, 0.3485], ["Zn", 0.4544, 0.6255, 0.0489], ["O", 0.7564, 0.5722, 0.0195], ["Zn", 0.6982, 0.415, 0.6551], ["O", 0.82, 0.4721, 0.7513], ["Zn", 0.0554, 0.4536, 0.085], ["O", 0.4827, 0.4687, 0.1292], ["O", 0.3109, 0.3035, 0.2252], ["Ti", 0.2393, 0.2481, 0.0887], ["O", 0.3301, 0.7152, 0.4142], ["O", 0.7647, 0.6378, 0.2903], ["O", 0.7776, 0.7758, 0.0898], ["O", 0.5516, 0.4962, 0.6539], ["O", 0.2028, 0.0035, 0.4862], ["O", 0.5633, 0.66, 0.4978], ["Zn", 0.5417, 0.903, 0.9874], ["O", 0.5733, 0.2678, 0.2951], ["Ti", 0.0681, 0.0748, 0.4371], ["Zn", 0.9184, 0.9409, 0.5988], ["Zn", 0.0444, 0.7293, 0.1389], ["Zn", 0.0545, 0.3023, 0.532], ["Ti", 0.5191, 0.5333, 0.8015], ["O", 0.3488, 0.6331, 0.1791], ["O", 0.0137, 0.7268, 0.968], ["Zn", 0.5698, 0.9684, 0.2389], ["Zn", 0.7132, 0.2664, 0.1754], ["O", 0.3769, 0.3842, 0.7766], ["O", 0.5588, 0.923, 0.8183], ["O", 0.9373, 0.0005, 0.0257], ["O", 0.2352, 0.2909, 0.5399], ["O", 0.2047, 0.28, 0.9308], ["Zn", 0.0415, 0.4951, 0.3316], ["Zn", 0.0593, 0.0014, 0.1311], ["O", 0.4302, 0.8928, 0.5226], ["O", 0.973, 0.838, 0.4957], ["O", 0.3141, 0.0585, 0.7042], ["Zn", 0.9825, 0.2456, 0.2559], ["Zn", 0.8248, 0.5513, 0.1693], ["Ti", 0.5609, 0.4966, 0.4896], ["Zn", 0.0709, 0.7289, 0.5674], ["O", 0.6067, 0.423, 0.8804], ["O", 0.0478, 0.9882, 0.2958], ["O", 0.3781, 0.9074, 0.0372], ["Zn", 0.8984, 0.6592, 0.3967], ["Zn", 0.2188, 0.9251, 0.6916], ["O", 0.9643, 0.2091, 0.8294], ["O", 0.5006, 0.3411, 0.5175], ["Ti", 0.7063, 0.707, 0.9573], ["O", 0.7557, 0.8164, 0.4068], ["Zn", 0.0214, 0.5864, 0.8783], ["O", 0.8243, 0.0326, 0.6899], ["O", 0.6354, 0.0039, 0.0751], ["Zn", 0.4781, 0.0509, 0.7395], ["Zn", 0.2454, 0.3045, 0.3779], ["O", 0.4026, 0.5617, 0.9119], ["O", 0.6614, 0.8454, 0.6255], ["O", 0.8375, 0.1673, 0.2157], ["Zn", 0.642, 0.2559, 0.8561], ["O", 0.1564, 0.8659, 0.114], ["Zn", 0.7998, 0.0407, 0.1078], ["O", 0.017, 0.4154, 0.6367], ["Zn", 0.7251, 0.927, 0.77], ["Zn", 0.2345, 0.846, 0.9756], ["O", 0.7288, 0.2213, 0.4632], ["O", 0.4293, 0.676, 0.7191], ["Zn", 0.5818, 0.9624, 0.5186], ["Zn", 0.0404, 0.8007, 0.811], ["O", 0.0519, 0.6045, 0.4547], ["O", 0.8998, 0.0311, 0.444], ["O", 0.217, 0.4707, 0.3222], ["O", 0.8193, 0.6452, 0.5513], ["O", 0.038, 0.1439, 0.5747], ["O", 0.5724, 0.8009, 0.2477], ["O", 0.3141, 0.9066, 0.2979], ["O", 0.9584, 0.7723, 0.273], ["Zn", 0.7383, 0.1512, 0.6177], ["Zn", 0.7978, 0.3597, 0.3927], ["O", 0.399, 0.1618, 0.4273], ["Zn", 0.9044, 0.3319, 0.7481], ["Ti", 0.3047, 0.9669, 0.1585], ["O", 0.7348, 0.269, 0.7206], ["O", 0.1761, 0.544, 0.823], ["Ti", 0.3213, 0.4819, 0.1927], ["O", 0.9672, 0.3559, 0.3836], ["Zn", 0.5262, 0.3663, 0.023], ["O", 0.6094, 0.0427, 0.3738]]}, "run_times": ["r²SCAN and HSE06 on the channel's crystal in our DFT code (4 atoms): 11 s on 16 vCPUs (Intel Xeon).", "melt, quench and vibrations of the glass with PET-MAD, 6 runs (132 atoms): 2,173 to 2,420 s each on 4 vCPUs (AMD EPYC).", "r²SCAN relaxation of the glass in our DFT code, 6 runs (132 atoms): 250 to 1,624 s each on 16 vCPUs (AMD EPYC, Intel Xeon).", "levels of the glass in our DFT code, once with HSE06 and twice with dielectric-dependent PBE0, 6 runs (132 atoms): 538 to 2,288 s each on 16 vCPUs (AMD EPYC, Intel Xeon).", "melt and quench of the insulator on the channel with PET-MAD, 10 runs (309 atoms): 741 to 1,540 s each on 16 vCPUs (AMD EPYC, Intel Xeon).", "r²SCAN relaxation of the stack in our DFT code, 10 runs (399 atoms): 475 to 1,483 s each on 16 vCPUs (AMD EPYC, Intel Xeon)."]}